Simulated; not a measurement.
{"formula": "LiAlSe2", "space_group": "Pna2_1", "property": "electric field gradients and quadrupole couplings", "method": {"name": "r²SCAN", "program": "dft", "known_error": "In our tests on 74 crystals, 83 quadrupole couplings of various elements lay typically 10% from the measured ones, and within 25% four times in five, though small ones can be far off."}, "notes": ["The gradients are for atoms at rest. Vzz is the tensor's principal value of largest size. A coupling is the size of eQVzz/h, for the isotope's tabulated quadrupole moment Q (Stone, IAEA, INDC(NDS)-0833, 2021). A site's number counts its element's sites in the structure's order.", "The remaining notes are on the crystal's structure and ground state.", "The gap in r²SCAN is typically 20 to 30% too narrow, by our tests."], "caution": "Some of these results are doubtful; see the notes after them.", "values": {"sites": {"Li": {"Vzz_1e21_V_per_m2": 0.029, "asymmetry": 0.52, "isotope": "7Li", "quadrupole_coupling_size_MHz": 0.028, "highest_NQR_line_MHz": 0.015}, "Al": {"Vzz_1e21_V_per_m2": -0.183, "asymmetry": 0.17, "Vzz_axis": "at 57° to its shortest bond (to Se)", "isotope": "27Al", "quadrupole_coupling_size_MHz": 0.65, "highest_NQR_line_MHz": 0.194}, "Se1": {"Vzz_1e21_V_per_m2": -16.4, "asymmetry": 0.94}, "Se2": {"Vzz_1e21_V_per_m2": -15.8, "asymmetry": 0.89}}}, "structure": {"cell": {"a": 6.855, "b": 8.284, "c": 6.563}, "sites": [["Li", "4a", 0.0865, 0.1221, 0], ["Al", "4a", 0.0733, 0.626, 0.0037], ["Se", "4a", 0.0644, 0.616, 0.3692], ["Se", "4a", 0.0943, 0.1369, 0.39]], "relaxed_in": "r²SCAN", "starting_structure": "a measured one from the Crystallography Open Database"}, "ground_state": {"method": "r²SCAN", "program": "dft", "energy_above_hull_meV_per_atom": 0, "magnetic_order": "none"}, "notes_on_the_results": {"notes": ["By Löwdin's projections, Al's p orbital along the axis of Vzz holds 0.55 electrons, and the two across it 0.54 each on average. These counts move charge from anions to cations, so they compare only between sites with like neighbours, and to about 0.03 electron. In our tests an imbalance of under 0.2 electron followed the gradient poorly.", "Where the asymmetry is near 1, Vzz's sign and axis say little."]}, "run_times": {"this_property": ["r²SCAN single point with electric field gradients (16 atoms, 96 k-points): 21 s on 4 vCPUs (AMD EPYC).", "r²SCAN single point (16 atoms, 96 k-points): 35 s on 4 vCPUs (AMD EPYC).", "Together these used 3.7 vCPU-minutes."]}}